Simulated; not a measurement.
{"series": "Cu(hfac)(vtms)* → Cu(CF3C(O)CC(CF3)O)(vtms)* + H* (vtms is vinyltrimethylsilane, SiC5H12) (hfac is hexafluoroacetylacetonate, C5HO2F6) on θ-CuAl₂(001)", "what_changes": "the layer that covers the face", "about": "These values are gathered from the members' own records, and the series may have further members that aren't given here. A pair of members is compared in the methods that have both. The methods disagree on it if two put it in opposite orders, each by more than any stated margin, and it's otherwise too close to tell if one is within that margin. Signs are counted likewise. A percentage is null where the mean size is within the margin. Agreement between methods doesn't show that they're right.", "quantities": [{"quantity": "the top above the free molecule, in eV", "methods_and_checks": ["Plane-wave PAW DFT. rev-vdW-DF2 made the structures and vibrations, from starts that learned potentials proposed, and r²SCAN+rVV10, optB88-vdW and RPBE are single points on those structures. optB88-vdW is close kin to rev-vdW-DF2, so their agreement shows little. RPBE has no dispersion, so it binds large fragments too weakly, to the slab and to each other. A star marks what is adsorbed. Energies are electronic, with no zero-point energy unless they say so. PET-MAD ran with D3 dispersion. A covered cell keeps its whole layer, and no barrier to getting through that is counted. Against 15 barriers of small molecules on Ru, Rh, Ir and NiAl, derived from measurements (three are those of functionals that match molecular beams, one of them RPBE), the mean absolute error was 0.41 eV (46% of the mean size) in rev-vdW-DF2, 0.50 (55%) in r²SCAN+rVV10, 0.35 (39%) in optB88-vdW and 0.16 (18%) in RPBE. On average rev-vdW-DF2 put the 7 from the gas 0.56 eV (77%) too low, the 5 splittings on the surface 0.29 eV (31%) too low and the 3 recombinations 0.28 eV (22%) too high. In rev-vdW-DF2, 29 differences between them of over 0.2 eV (0.87 on average) were 58% off, and 86% had the right sign. So rev-vdW-DF2 missed our pass mark (0.2 eV and 25%, with differences under 50% off and 85% right in sign). RPBE met it. Trends between faces are barely tested. No measured case had a halogen, a precursor or a large ligand, or was on Mo or a silicide. That check is of clean faces. Among spectators only two values were checked, water's binding among O on Ru and CO's barrier to burning among O on Rh (with 0.44 of a layer, against the measured 0.5), and the mean absolute error was 0.18 eV (20% of the mean size) in rev-vdW-DF2, 0.33 (37%) in r²SCAN+rVV10, 0.18 (21%) in optB88-vdW and 0.27 (30%) in RPBE. These are too few for a pass."], "members": [{"member": "none", "rev-vdW-DF2": -1.67, "r²SCAN+rVV10": -1.86, "optB88-vdW": -2.0, "RPBE": 0.92}, {"member": "CH3CH(CH2)CH3*, 3 in the cell, or 1.6 a nm² (CH3CH(CH2)CH3 is isobutyl, C4H9)", "note": "Its own record lists doubts. ", "r²SCAN+rVV10": -1.29, "optB88-vdW": -1.62, "RPBE": 1.66}, {"member": "hfac*, 3 in the cell, or 1.6 a nm² (hfac is hexafluoroacetylacetonate, C5HO2F6)", "note": "Its own record lists doubts. ", "rev-vdW-DF2": -0.14, "r²SCAN+rVV10": -0.52, "optB88-vdW": -0.63, "RPBE": 3.18}, {"member": "C2H5*, 10 in the cell, or 5.5 a nm²", "note": "Its own record lists doubts. ", "rev-vdW-DF2": 2.33, "r²SCAN+rVV10": 1.87, "optB88-vdW": 2.05, "RPBE": 6.61}, {"member": "CH3*, 10 in the cell, or 5.5 a nm²", "note": "Its own record lists doubts. ", "r²SCAN+rVV10": -0.57, "optB88-vdW": -0.37, "RPBE": 3.54}, {"member": "H*, 25 in the cell, or 13.7 a nm²", "note": "Its own record lists doubts. ", "r²SCAN+rVV10": 0.51, "optB88-vdW": -0.26, "RPBE": 2.53}, {"member": "Al*, 29 in the cell, or 15.9 a nm²", "note": "Its own record lists doubts.", "r²SCAN+rVV10": -0.58, "optB88-vdW": -0.74, "RPBE": 1.29}, {"member": "Cu*, 40 in the cell, or 21.9 a nm²", "note": "Its own record lists doubts. ", "r²SCAN+rVV10": -1.15, "optB88-vdW": -0.47, "RPBE": 1.99}]}]}